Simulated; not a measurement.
{"formula": "C8H5MnO3", "space_group": "P2_1/c", "property": "Bader charges", "method": {"name": "r²SCAN+rVV10, with Bader's analysis of the density", "program": "our DFT code", "known_error": "In our tests on over 100 crystals, our DFT code's and VASP's mean charges of an element differed by 0.01 e in the median, and by about 0.3 e at most, in perchlorates, where our DFT code's match a calculation with all the electrons."}, "notes": ["Sites are numbered by element in the order of the structure's list, and are given only where an element's atoms differ by 0.05 e or more.", "A Bader charge is not an oxidation state: in a salt it's usually smaller, and in an alloy it also counts how the atoms share the space.", "Our own script averages the atoms' charges, and gives any maximum of the density on a bond between two like atoms of a non-metal or metalloid to those atoms.", "The remaining notes are on the crystal's structure and ground state.", "In a crystal of molecules, the gap in r²SCAN+rVV10 was typically 35 to 45% narrower than by G₀W₀ in our tests."], "structure": {"cell": {"a": 10.563, "b": 6.785, "c": 11.801, "beta": 118.96}, "sites": [["Mn", "4e", 0.2348, 0.0051, 0.2064], ["H", "4e", 0.1479, 0.5984, 0.173], ["H", "4e", 0.1719, 0.7291, 0.4801], ["H", "4e", 0.3782, 0.7019, 0.3987], ["H", "4e", 0.4164, 0.5102, 0.5874], ["H", "4e", 0.4558, 0.055, 0.6551], ["C", "4e", 0.0741, 0.5178, 0.7173], ["C", "4e", 0.1625, 0.1923, 0.0868], ["C", "4e", 0.2356, 0.8083, 0.6841], ["C", "4e", 0.2477, 0.7157, 0.5822], ["C", "4e", 0.3069, 0.1783, 0.3337], ["C", "4e", 0.3566, 0.7521, 0.8036], ["C", "4e", 0.3775, 0.6009, 0.6388], ["C", "4e", 0.4446, 0.6242, 0.775], ["O", "4e", 0.0296, 0.0377, 0.7743], ["O", "4e", 0.1176, 0.1858, 0.5088], ["O", "4e", 0.3571, 0.2106, 0.9185]], "relaxed_in": "r²SCAN+rVV10", "starting_structure": "a measured one from the Crystallography Open Database"}, "values": {"mean_charges_e": {"Mn": 1.04, "H": 0.11, "C": 0.26, "O": -1.22}, "charges_of_unlike_sites_e": {"C1": 0.93, "C2": 0.93, "C3": -0.13, "C4": -0.15, "C5": 0.92, "C6": -0.16, "C7": -0.15, "C8": -0.14}, "mean_basin_volumes_Å3": {"Mn": 9.1, "H": 6.1, "C": 10.7, "O": 19.4}}, "ground_state": {"method": "r²SCAN+rVV10", "program": "our DFT code", "energy_above_hull_meV_per_atom": 308, "magnetic_order": "none"}, "notes_on_the_results": {"notes": ["The remaining notes are on the crystal's structure and ground state.", "Its volume ends 6% smaller than in the measured structure from which it began. The calculation leaves out thermal and zero-point expansion."]}, "run_times": {"this_property": ["Our DFT code, r²SCAN+rVV10 single point with Bader charges (68 atoms, 60 k-points): 37 s on 16 vCPUs (AMD EPYC)."]}}